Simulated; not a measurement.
{"formula": "Hf2ON2", "space_group": "Cc", "property": "electric field gradients and quadrupole couplings", "method": {"name": "r²SCAN", "program": "dft", "known_error": "In our tests on 74 crystals, 83 quadrupole couplings of various elements lay typically 10% from the measured ones, and within 25% four times in five, though small ones can be far off."}, "notes": ["The gradients are for atoms at rest. Vzz is the tensor's principal value of largest size. A coupling is the size of eQVzz/h, for the isotope's tabulated quadrupole moment Q (Stone, IAEA, INDC(NDS)-0833, 2021). A site's number counts its element's sites in the structure's order.", "Spin–orbit coupling is left out, which can move the gradients at and beside Hf. In our tests it moved some heavy elements' by next to nothing, and Bi's in Bi₂Se₃ by over half.", "The remaining notes are on the crystal's structure and ground state.", "The gap in r²SCAN is typically 20 to 30% too narrow, by our tests."], "caution": "Some of these results are doubtful; see the notes after them.", "values": {"sites": {"Hf1": {"Vzz_1e21_V_per_m2": 15.2, "asymmetry": 0.42, "isotope": "177Hf", "quadrupole_coupling_size_MHz": 1235, "highest_NQR_line_MHz": 260}, "Hf2": {"Vzz_1e21_V_per_m2": 17.8, "asymmetry": 0.42, "isotope": "177Hf", "quadrupole_coupling_size_MHz": 1451, "highest_NQR_line_MHz": 305}, "O": {"Vzz_1e21_V_per_m2": -2.1, "asymmetry": 0.53, "isotope": "17O", "quadrupole_coupling_size_MHz": 1.3, "highest_NQR_line_MHz": 0.372}, "N1": {"Vzz_1e21_V_per_m2": 1.6, "asymmetry": 0.91, "Vzz_axis": "at 87° to its shortest bond (to Hf)", "isotope": "14N", "quadrupole_coupling_size_MHz": 0.792, "highest_NQR_line_MHz": 0.774}, "N2": {"Vzz_1e21_V_per_m2": -0.86, "asymmetry": 0.85, "Vzz_axis": "at 39° to its shortest bond (to Hf)", "isotope": "14N", "quadrupole_coupling_size_MHz": 0.423, "highest_NQR_line_MHz": 0.406}}}, "structure": {"cell": {"a": 9.349, "b": 5.507, "c": 5.834, "beta": 123.27}, "sites": [["Hf", "4a", 0, 0.2315, 0], ["Hf", "4a", 0.2079, 0.261, 0.6431], ["O", "4a", 0.4442, 0.0953, 0.8359], ["N", "4a", 0.0924, 0.0471, 0.808], ["N", "4a", 0.2435, 0.4001, 0.3252]], "relaxed_in": "r²SCAN", "starting_structure": "a calculated one from the Materials Project"}, "ground_state": {"method": "r²SCAN", "program": "dft", "energy_above_hull_meV_per_atom": 73, "magnetic_order": "none"}, "notes_on_the_results": {"notes": ["By Löwdin's projections, N1's p orbital along the axis of Vzz holds 1.40 electrons, and the two across it 1.45 each on average; N2's p orbital along the axis of Vzz holds 1.47 electrons, and the two across it 1.43 each on average. These counts move charge from anions to cations, so they compare only between sites with like neighbours, and to about 0.03 electron. In our tests an imbalance of under 0.2 electron followed the gradient poorly.", "Where the asymmetry is near 1, Vzz's sign and axis say little.", "The remaining notes are on the crystal's structure and ground state.", "The crystal lies 73 meV per atom above another structure of this formula, one from the Materials Project in space group P1."]}, "run_times": {"this_property": ["r²SCAN single point with electric field gradients (10 atoms, 336 k-points): 33 s on 4 vCPUs (AMD EPYC).", "r²SCAN single point (10 atoms, 336 k-points): 41 s on 4 vCPUs (AMD EPYC).", "Together these used 4.9 vCPU-minutes."]}}